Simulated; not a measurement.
{"formula": "BaCu2GeS4", "space_group": "P3_121", "property": "dielectric response", "method": {"name": "r²SCAN perturbation theory, at 0 K", "program": "dft", "known_error": "In our tests against measurements, in r²SCAN, electronic permittivities over 5, in transition metals' compounds, were typically 16% too high (12 crystals), and static ones under 20 in those compounds were 13% off (10, mostly measured at room temperature)."}, "notes": ["In our tests on crystals that have gaps under 1.5 eV and no Pb or Bi, the electronic permittivity was up to 40% off.", "Our six compounds of Cu had electronic permittivities 15 to 38% too high.", "The indices and the reflectance, at normal incidence, hold well below the gap and above the vibrations, and the polarisability is by Clausius and Mossotti's relation. A single permittivity is a mean over directions, and the single index and the reflectance follow from the mean electronic permittivity. The principal indices are listed lowest first, and the birefringence is their spread.", "Tensors have x along a and y in the plane of a and b, and a Born tensor is that of the atom at its site's listed position, with a row for each direction of the field. An element's sites are numbered in the structure's order.", "The listed frequencies are harmonic, at Γ and transverse, with each degenerate set given once. Stability away from Γ wasn't calculated.", "The static permittivity is for a cell that keeps its shape, so it leaves out any part from a piezoelectric strain.", "The remaining notes are on the crystal's structure and ground state.", "A measured crystal that otherwise matches it is reported with a distortion to a lower symmetry, which the calculated one lacks.", "r²SCAN puts Cu's and Ag's filled d levels too high, so such a compound's gap is typically 0.6 to 1.1 eV too narrow, and can close."], "caution": "Some of these results are doubtful; see the notes after them.", "values": {"static_permittivity": 10.4, "electronic_permittivity": 7.04, "ionic_permittivity": 3.34, "refractive_index": 2.65, "principal_refractive_indices": [2.649, 2.654, 2.654], "birefringence": 0.005, "reflectance_below_the_gap": 0.205, "electronic_polarisability_Å3_per_formula_unit": 27.6, "static_permittivity_tensor": [[10.3, 0, 0], [0, 10.3, 0], [0, 0, 10.4]], "electronic_permittivity_tensor": [[7.04, 0, 0], [0, 7.04, 0], [0, 0, 7.02]], "born_charges_e": [{"site": "Ba", "mean": 2.79, "tensor": [[2.28, 0, 0], [0, 3.11, -0.54], [0, -0.18, 2.98]]}, {"site": "Cu", "mean": 0.71, "tensor": [[0.69, 0.11, 0.04], [-0.09, 0.62, 0.06], [-0.07, -0.11, 0.81]]}, {"site": "Ge", "mean": 2.88, "tensor": [[2.69, 0, 0], [0, 3.33, 0.67], [0, 0.37, 2.62]]}, {"site": "S1", "mean": -1.81, "tensor": [[-1.81, 0.01, -0.21], [0.11, -1.56, 0.43], [-0.22, 0.49, -2.05]]}, {"site": "S2", "mean": -1.73, "tensor": [[-2.28, -0.05, 0.07], [0.12, -1.36, 0.21], [0.17, 0.15, -1.56]]}], "infrared_active_frequencies_cm-1": [54, 61, 68, 72, 79, 80, 94, 95, 99, 105, 110, 112, 131, 137, 146, 146, 151, 174, 186, 202, 212, 221, 226, 243, 254, 257, 262, 276, 282, 343, 368, 372, 377, 386, 389], "permittivity_that_each_adds": [0.01, 0.02, 0.1, 0.1, 0.18, 0.06, 0.02, 0.01, 0.0, 0.09, 0.01, 0.0, 0.28, 0.15, 0.08, 0.0, 0.14, 0.06, 0.01, 0.21, 0.07, 0.27, 0.28, 0.34, 0.17, 0.02, 0.11, 0.02, 0.0, 0.0, 0.18, 0.06, 0.01, 0.2, 0.07], "other_optical_frequencies_cm-1": [48, 70, 84, 91, 142, 191, 215, 251, 259, 349, 382], "highest_polar_longitudinal_frequency_cm-1": 401}, "structure": {"cell": {"a": 6.229, "c": 15.446}, "sites": [["Ba", "3a", 0.4318, 0, "1/3"], ["Cu", "6c", 0.0684, 0.4218, 0.4221], ["Ge", "3b", 0.2886, 0, "5/6"], ["S", "6c", 0.0461, 0.5306, 0.0528], ["S", "6c", 0.0944, 0.7632, 0.498]], "relaxed_in": "r²SCAN", "starting_structure": "a measured one from the Crystallography Open Database"}, "ground_state": {"method": "r²SCAN", "program": "dft", "energy_above_hull_meV_per_atom": 0, "magnetic_order": "none"}, "notes_on_the_results": {"notes": ["The k-mesh may be coarse for the vibrations. It wasn't refined further, since a small error in their forces would change the static permittivity by under 4%.", "The least direct gap is only 1.46 eV in r²SCAN, whose gaps are usually too narrow, so the electronic permittivity and the figures that grow with it may be too large. In our tests r²SCAN's ε∞ was 7% above measurement in GaAs, but 29% in Cu₂O, whose band edge has d states.", "Of the 3.34 that the ions add to the mean permittivity, 0.34 comes from the vibration at 243 cm⁻¹ (kinetic energy 87% S), 0.28 from that at 226 cm⁻¹ (83% S and 14% Ge) and 0.28 from that at 131 cm⁻¹ (37% Ge, 30% Cu, 19% S and 15% Ba). The lowest vibration that adds 0.1 or more is at 72 cm⁻¹ (53% Cu and 36% Ba), and adds 0.10. The polar vibrations' mean frequency, weighted by what each adds and taken over inverse squares, is 143 cm⁻¹.", "The lowest optical vibration's kinetic energy is 50% Ba, 26% Cu and 16% S, and the highest one's 74% S and 26% Ge.", "The remaining notes are on the crystal's structure and ground state.", "The crystal's relaxation began in space group P3_1 with 24 atoms in the primitive cell, and ended within 0.03 Å of the higher symmetry of space group P3_121."]}, "run_times": {"this_property": ["r²SCAN DFPT Γ-point phonons, permittivity and Born charges with their ground state (24 atoms, 50 k-points, further k-points of its own for the field's response): 4.0 min on 16 vCPUs (AMD EPYC)."]}}